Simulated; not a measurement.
{"property": "formation energy and charge levels of a defect in a 2D semiconductor or insulator", "host": "monolayer WS₂ (2H) under 2% biaxial tension", "formula": "WS2", "defect": "an adatom of Bi", "symbol": "Bi_ad", "series": ["Adatoms on monolayer WS₂ under 2% biaxial tension, with what is put in changing", "Bi_ad in monolayer WS₂, with the biaxial strain changing"], "method": "Plane-wave PAW DFT in our DFT code, on a free-standing monolayer that repeats only in its plane, with no symmetry and no vibrations. r²SCAN+rVV10 made 93 rough relaxations in a cell of 48 sites at one k-point, from different sites, remade bonds, random moves and net spins, and from the lowest neutral shapes among 120 relaxations in a learned potential. The search had no starts from the learned potential PET-MAD. In 3,051 other cases its starts gave a neutral form over 0.1 eV (4% of a typical gap) below the other first starts' in 1.0%, and such a form of another defect in 2.4%. That test covered only neutral states. r²SCAN+rVV10 relaxed the lowest few at each charge in the main cell of 108 sites at Γ, and HSE06, which has no dispersion here, relaxed the lowest few of those, and each charge's shape at the next. r²SCAN+rVV10 also tried HSE06's lowest. rev-vdW-DF2 relaxed only r²SCAN+rVV10's lowest, or failing that HSE06's. Each of these three functionals has its own lattice, which is strained and held. Forces were brought under 0.025 eV/Å. The charges from −2 to +2 were tried. The screened hybrid is a single point on HSE06's structure. It is r²SCAN with a share of exact exchange that follows the sheet's calculated screening, from 6% at short range to 100% at long range. Spin–orbit coupling is only in the values that name it, which are single points with any moment along the normal. Each listed charge's lowest state in the main cell was tested by our DFT code's search for lower electronic states. A charged cell is corrected to a lone defect by our own form of the dielectric-slab correction (after Komsa and others, Phys. Rev. X 4, 031044), with r²SCAN+rVV10's static polarisabilities and the far atoms' potentials.", "lab_check_and_known_error": "This kind missed its lab check for levels, sites and ionisation energies, and passed it for the type of doping. The levels were measured by tunnelling in Mo and W dichalcogenides on substrates, while these sheets are free, and are themselves uncertain by 0.1 to 0.35 eV. With spin–orbit shifts added, HSE06's one-electron levels missed 21 measured depths by 0.30 eV on average (14% of the gap, against a mark of 10%), mostly by being shallower, and ordered 87% of clearly different pairs rightly. Its charge transition levels missed 12 by 0.29 eV (15%), the screened hybrid's by 0.27 (14%), and both ordered only 55% rightly. HSE06 had the measured type of doping in 24 of 26 cases, and the site, shape or spin in 10 of 14, some of them measured on thicker crystals, and two hosts' ionisation energies missed by 3% on average. Before doubtful measurements were set aside those were 25 of 29, 10 of 15 and, for three hosts, 6%. No formation energy was checked against a measurement. In r²SCAN+rVV10, and mostly in Mo and W dichalcogenides, a cell about twice as large moved formation energies and levels by 0.02 eV on average (under 1% of the mean energy or gap), though a shallow carrier's can move by 0.2. In that functional VASP repeated 49 formation energies to 0.02 eV on average (0.7% of their mean size), and 99 levels to under 0.01 eV (0.3% of the gap). In 59 cases from across this kind, a search with three times the starts found an HSE06 state that was over 0.1 eV lower (4% of a typical gap) at 10 of 195 charges, by up to 0.85 eV, though at none in a Mo or W dichalcogenide.", "definitions": "A defect counts as named while its guests stay near their sites and no other atom leaves its own by most of a bond. Other defects of the same atoms, such as swaps, weren't searched in full. Charge transition levels are thermodynamic, between the lowest shapes and spins found at each charge, and include the weakly screened energy of charging a sheet in vacuum. Of the band gaps, only the screened hybrid's and G₀W₀'s have that energy too, so a level just beyond another method's edge (a negative depth) can be inside a free sheet's gap. The screened hybrid's depths can be a few tenths of an eV too large, as its gap is mostly wider than G₀W₀'s and lacks spin–orbit coupling. A substrate or a dielectric would narrow the gap, and make donors and acceptors shallower. A carrier spreads over the cell if its mean weight on the outer half of the atoms is over 60% of that on all. A charge that is only such a carrier isn't counted, and a method that doesn't hold a charge has no value for its levels. A defect that is positive at mid-gap acts as a donor, and one that is negative as an acceptor, while a neutral one may still be a deep trap. There two charges are given where a level lies within 0.1 eV, and a neutral defect's spread carrier counts as given up. The screening length is 2π times the in-plane polarisability. One-electron levels are Kohn–Sham eigenvalues above that method's valence band, aligned by the far atoms with no charge correction. They're among the ten bands on either side of the last filled one, less those that spread over the cell. Without spin or spin–orbit coupling each holds two electrons. HSE06's solid reservoirs have r²SCAN+rVV10's cells, which are scaled to its own minimum unless they hold layers, chains or molecules. In a limit that is rich in one of the host's elements, the monolayer sets the other's, and no further compound is considered. A method in which the monolayer is unstable against its elements has no such limits. Heights count from the bent sheet, and nearest atoms are in Å from the defect's middle, with z along the normal. Moments are Hirshfeld's. A small v is a vacancy.", "notes": ["Bi_ad(+1) ended with other moments in r²SCAN+rVV10 with spin–orbit coupling than it started with.", "Bi_ad(0) is counted, in r²SCAN+rVV10 and the runs that start from it, with another shape. There: One Bi lies 3.10 Å beyond the sheet's outer plane of atoms, in a hollow, with 3 S at 3.62 (×2) and 3.63 Å. No covalent bond's length joins the Bi to the sheet.", "At the charge +2, HSE06 didn't hold a further hole at the defect.", "At the charge -1, r²SCAN+rVV10 didn't hold a further electron at the defect.", "At the charge -2, r²SCAN+rVV10 didn't hold a further electron at the defect."], "host_values": {"lattice_constants_Å": {"HSE06": [3.222], "r²SCAN+rVV10": [3.233], "rev-vdW-DF2": [3.237]}, "bonds_in_HSE06_Å": {"W–S": [2.41]}, "band_gap_eV": {"HSE06": 1.87, "screened hybrid": 2.42, "r²SCAN+rVV10": 1.47, "rev-vdW-DF2": 1.45, "r²SCAN+rVV10 with spin–orbit coupling": 1.43}, "valence_band_from_the_vacuum_eV": {"HSE06": -6.02, "screened hybrid": -6.32, "r²SCAN+rVV10": -5.82, "rev-vdW-DF2": -5.87, "r²SCAN+rVV10 with spin–orbit coupling": -5.79}, "static_screening_length_in_r²SCAN+rVV10_Å": 39.2, "formation_energy_eV_per_formula_unit": {"HSE06": -2.7, "r²SCAN+rVV10": -2.51, "rev-vdW-DF2": -2.45}}, "formation_energy_when_neutral_eV": {"caution": "Some of these results are doubtful; see the notes after them.", "from solid Bi (R-3m)": {"HSE06": 2.26, "r²SCAN+rVV10": 2.27, "rev-vdW-DF2": 2.45}, "notes_on_the_results": {"caution": ["At the charge 0, r²SCAN+rVV10 has another shape or spin than HSE06, and rev-vdW-DF2 starts from that."]}}, "energy_released_as_the_free_neutral_atom_joins_the_sheet_eV": {"HSE06": 0.04, "r²SCAN+rVV10": 0.28, "rev-vdW-DF2": 0.34}, "charge_with_the_Fermi_level_at_mid_gap": {"HSE06": "0", "screened hybrid": "0", "r²SCAN+rVV10": "0", "rev-vdW-DF2": "0"}, "charges_stable_within_the_gap": {"HSE06": [1, 0], "screened hybrid": [1, 0]}, "charge_transition_levels": [{"transition": "(+1/0)", "caution": "Some of these results are doubtful; see the notes after them.", "from_the_vacuum_eV": {"HSE06": -5.54, "screened hybrid": -5.56, "r²SCAN+rVV10": -5.5, "rev-vdW-DF2": -5.5, "r²SCAN+rVV10 with spin–orbit coupling": -5.48}, "above_the_valence_band_eV": {"HSE06": 0.49, "screened hybrid": 0.76, "r²SCAN+rVV10": 0.31, "rev-vdW-DF2": 0.37, "r²SCAN+rVV10 with spin–orbit coupling": 0.31}, "below_the_conduction_band_eV": {"HSE06": 1.39, "screened hybrid": 1.66, "r²SCAN+rVV10": 1.16, "rev-vdW-DF2": 1.08, "r²SCAN+rVV10 with spin–orbit coupling": 1.12}, "notes_on_the_results": {"caution": ["At the charge 0, r²SCAN+rVV10 has another shape or spin than HSE06, and rev-vdW-DF2 starts from that."]}}], "agreement_of_the_methods": "HSE06, r²SCAN+rVV10 and rev-vdW-DF2 agree on the sign of the formation energy from the elements, and span 0.19 eV, or 8% of the largest. HSE06, screened hybrid, r²SCAN+rVV10 and rev-vdW-DF2 agree on its charge at mid-gap. From the vacuum, the 4 functionals' (+1/0) levels span 0.06 eV, or 3% of HSE06's gap.", "states": [{"charge": 1, "method": "HSE06", "net_spin_μB": 2, "structure": "One Bi lies 2.55 Å beyond the sheet's outer plane of atoms, in line with a site of S along the normal, with 1 S at 2.60 Å.", "largest_moments_μB": ["Bi 1.80"], "Bader_charges_e": ["Bi +0.66"], "one_electron_levels_in_the_gap_eV": {"HSE06": ["1.59: up, empty, 48% on Bi, 30% on S, 22% on W", "1.28 (×2): down, empty, 74% on Bi, 16% on S, 10% on W"], "r²SCAN+rVV10 with spin–orbit coupling": ["0.46 (×2): empty"]}, "charge_correction_eV": 0.97, "nearest_atoms": ["Bi 0.00 0.00 4.10", "S 0.01 0.01 1.50", "S -1.61 -2.80 1.55", "S -3.23 0.01 1.55", "S 1.63 -2.79 1.55", "S -1.61 2.82 1.55", "S 3.25 0.01 1.55", "S 1.63 2.81 1.55"]}, {"charge": 0, "method": "HSE06", "net_spin_μB": 3, "structure": "One Bi lies 3.54 Å beyond the sheet's outer plane of atoms, in a hollow, with 3 S at 4.00 Å. No covalent bond's length joins the Bi to the sheet.", "largest_moments_μB": ["Bi 2.83"], "Bader_charges_e": ["Bi +0.05"], "one_electron_levels_in_the_gap_eV": {"HSE06": ["0.20 (×2): up, filled, 95% on Bi", "0.38: up, filled, 76% on Bi, 14% on S, 10% on W"], "r²SCAN+rVV10 with spin–orbit coupling": ["0.25: filled", "1.03: filled"]}, "nearest_atoms": ["Bi 0.00 0.00 5.08", "S -1.61 0.93 1.54", "S 1.61 0.93 1.54", "S 0.00 -1.86 1.54", "S 0.00 3.72 1.54", "S -3.22 -1.86 1.54", "S 3.23 -1.86 1.54"], "next_states_found": [{"higher_by_eV": {"HSE06": 0.41}, "net_spin_μB": 1, "structure": "One Bi lies 2.53 Å beyond the sheet's outer plane of atoms, in line with a site of S along the normal, with 1 S at 2.55 Å."}]}], "lowest_neutral_shapes_of_the_search": [{"method": "r²SCAN+rVV10, roughly, in the small cell", "above_the_lowest_eV": 0.0, "net_spin_μB": 3, "structure": "One Bi lies 3.10 Å beyond the sheet's outer plane of atoms, in a hollow, with 3 S at 3.60 and 3.63 (×2) Å. No covalent bond's length joins the Bi to the sheet."}, {"method": "r²SCAN+rVV10, roughly, in the small cell", "above_the_lowest_eV": 0.32, "net_spin_μB": 1, "structure": "One Bi lies 2.51 Å beyond the sheet's outer plane of atoms, in line with a site of S along the normal, with 1 S at 2.53 Å."}], "run_times": ["r²SCAN+rVV10 single point in our DFT code (48 atoms): 14 s on 4 vCPUs (AMD EPYC).", "r²SCAN+rVV10 rough relaxations of the search, up to eight in turn, in our DFT code, 19 runs (49 atoms): 62 to 6,465 s each on 4 vCPUs (AMD EPYC 9755).", "relaxations with a learned potential, and not DFT (49 atoms): 2 s on one shared H100.", "r²SCAN+rVV10 single point in our DFT code, 4 runs (108 to 109 atoms): 24 to 230 s each on 16 vCPUs (AMD EPYC, AMD EPYC 9755, Intel Xeon 6975P-C).", "r²SCAN+rVV10 relaxation in our DFT code, 11 runs (109 atoms): 127 to 771 s each on 16 vCPUs (AMD EPYC 9755, Intel Xeon 6975P-C).", "HSE06 single point in our DFT code (108 atoms): 12 s on one H200.", "HSE06 relaxation in our DFT code, 6 runs (109 atoms): 14 to 34 s each on one H100.", "HSE06 search for a lower electronic state in our DFT code, 2 runs (109 atoms): 27 to 37 s each on one H100.", "r²SCAN+rVV10 search for a lower electronic state in our DFT code, 2 runs (109 atoms): 275 to 284 s each on 16 vCPUs (AMD EPYC 9755).", "screened hybrid single point in our DFT code (108 atoms): 218 s on 32 vCPUs (AMD EPYC).", "screened hybrid single point with a search for a lower electronic state in our DFT code, 2 runs (109 atoms): 59 to 68 s each on one H100.", "rev-vdW-DF2 single point in our DFT code (108 atoms): 20 s on 16 vCPUs (AMD EPYC).", "rev-vdW-DF2 relaxation with a search for a lower electronic state in our DFT code, 2 runs (109 atoms): 227 to 264 s each on 16 vCPUs (AMD EPYC 9755).", "r²SCAN+rVV10 spin–orbit single point in our DFT code (108 atoms): 127 s on 32 vCPUs (Intel Xeon).", "r²SCAN+rVV10 spin–orbit single point with a search for a lower electronic state in our DFT code, 2 runs (109 atoms): 23 to 76 s each on one H100."]}